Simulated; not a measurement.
{"formula": "C9H17NO4", "space_group": "P2_1", "property": "Bader charges", "method": {"name": "r²SCAN+rVV10, with Bader's analysis of the density", "program": "our DFT code", "known_error": "In our tests on over 100 crystals, our DFT code's and VASP's mean charges of an element differed by 0.01 e in the median, and by about 0.3 e at most, in perchlorates, where our DFT code's match a calculation with all the electrons."}, "notes": ["Sites are numbered by element in the order of the structure's list, and are given only where an element's atoms differ by 0.05 e or more.", "A Bader charge is not an oxidation state: in a salt it's usually smaller, and in an alloy it also counts how the atoms share the space.", "Our own script averages the atoms' charges, and gives any maximum of the density on a bond between two like atoms of a non-metal or metalloid to those atoms.", "The remaining notes are on the crystal's structure and ground state.", "In a crystal of molecules, the gap in r²SCAN+rVV10 was typically 35 to 45% narrower than by G₀W₀ in our tests."], "values": {"mean_charges_e": {"C": 0.34, "H": 0.17, "O": -1.2, "N": -1.11}, "charges_of_unlike_sites_e": {"C1": 0.32, "C2": 0.0, "C3": 0.32, "C4": 0.54, "C5": 0.03, "C6": 0.32, "C7": 0.52, "C8": 0.52, "C9": 0.51, "H1": 0.03, "H2": 0.01, "H3": 0.02, "H4": 0.03, "H5": 0.03, "H6": 0.61, "H7": 0.0, "H8": 0.04, "H9": 0.05, "H10": 0.03, "H11": 0.0, "H12": 0.02, "H13": 0.04, "H14": 0.64, "H15": 0.61, "H16": 0.03, "H17": 0.64}, "mean_basin_volumes_Å3": {"C": 6.9, "H": 5.5, "O": 15.9, "N": 9.4}}, "structure": {"cell": {"a": 6.91, "b": 6.718, "c": 10.799, "beta": 108.49}, "sites": [["C", "2a", 0.0069, 0, 0.1744], ["C", "2a", 0.0433, 0.7057, 0.8896], ["C", "2a", 0.101, 0.3138, 0.6631], ["C", "2a", 0.1752, 0.341, 0.5455], ["C", "2a", 0.1947, 0.8007, 0.8274], ["C", "2a", 0.2627, 0.6211, 0.7638], ["C", "2a", 0.3496, 0.6588, 0.6534], ["C", "2a", 0.3617, 0.9151, 0.9279], ["C", "2a", 0.3687, 0.4655, 0.5833], ["H", "2a", 0.0444, 0.7335, 0.3658], ["H", "2a", 0.0748, 0.3828, 0.8931], ["H", "2a", 0.1162, 0.6898, 0.9948], ["H", "2a", 0.0585, 0.4195, 0.4678], ["H", "2a", 0.0932, 0.2969, 0.1272], ["H", "2a", 0.1038, 0.1153, 0.415], ["H", "2a", 0.1129, 0.9028, 0.749], ["H", "2a", 0.1697, 0.9658, 0.2073], ["H", "2a", 0.2143, 0.2256, 0.7376], ["H", "2a", 0.2488, 0.7612, 0.5823], ["H", "2a", 0.2903, 1.0265, 0.9738], ["H", "2a", 0.3747, 0.5331, 0.84], ["H", "2a", 0.4453, 0.8113, 1.0048], ["H", "2a", 0.4276, 0.3302, 0.3626], ["H", "2a", 0.4656, 0.4274, 0.1828], ["H", "2a", 0.4916, 0.3763, 0.6504], ["H", "2a", 0.447, 0.0705, 0.5114], ["O", "2a", 0.2151, 0.1527, 0.4986], ["O", "2a", 0.4158, 0.5091, 0.4671], ["O", "2a", 0.4533, 0.2458, 0.2942], ["O", "2a", 0.4954, 1.0205, 0.875], ["N", "2a", 0.0709, 0.5086, 0.7138]], "relaxed_in": "r²SCAN+rVV10", "starting_structure": "a measured one from the Crystallography Open Database"}, "ground_state": {"method": "r²SCAN+rVV10", "program": "our DFT code", "energy_above_hull_meV_per_atom": 156, "magnetic_order": "none"}, "notes_on_the_results": {"notes": ["The basins leave out 3% of the cell, where the density is under 0.001 electrons per bohr³.", "The remaining notes are on the crystal's structure and ground state.", "Its volume ends 7% smaller than in the measured structure from which it began. The calculation leaves out thermal and zero-point expansion."]}, "run_times": {"this_property": ["Our DFT code, r²SCAN+rVV10 single point with Bader charges (62 atoms, 90 k-points): 38 s on 16 vCPUs (AMD EPYC)."]}}